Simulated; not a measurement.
{"series": "A free film of β (C2/m) Ga2O3 with (-201) faces, 6 layers of cations thick, bare", "what_changes": "the strain", "about": "These values are gathered from the members' own records, and the series may have further members that aren't given here. A pair of members is compared in the methods that have both. The methods disagree on it if two put it in opposite orders, each by more than any stated margin, and it's otherwise too close to tell if one is within that margin. Signs are counted likewise. A percentage is null where the mean size is within the margin. Agreement between methods doesn't show that they're right.", "quantities": [{"quantity": "the mean surface energy of its two faces, in J/m²", "methods_and_checks": ["Single points, in VASP unless another code is named, on r²SCAN+rVV10 structures that the learned potential PET-MAD searched, at 0 K with static nuclei. One-shot HSE06 is HSE06's energy and levels on r²SCAN+rVV10's orbitals, without self-consistency. r²SCAN+rVV10's bare surface energies, as means over Wulff shapes, against 17 measured on oxides, nearly all by calorimetry on powders: 28% off on average (our mark is 25%), and 7 are too large in size; the changes between them are 79% off (mark 50%), and 37 of 49 go the right way. This missed our marks. The measurements disagree too: monoclinic ZrO2 has 3.45 J/m² by its heat of solution (Radha et al., 2009), and 1.93 by that of adsorbing water (Drazin and Castro, 2015). r²SCAN+rVV10's shifts of the outer atoms, against 18 from diffraction on TiO2, Al2O3, MgO and ZnO: 64% off on average (our mark is 40%), and 12 are too large in size; 16 of 18 have the right sign. This missed our marks. A search with twice the effort, from another seed, found a lower form, by over 0.02 J/m², in 0 of 40 bare films that keep their phase. The largest gain was 0.00 J/m², or 0% of their mean surface energy. The records give the forms so found, but a film with no such start may have missed as much."], "members": [{"member": "at -2% biaxial strain", "r²SCAN+rVV10": 1.448, "r²SCAN": 1.231, "PBEsol": 1.049, "LDA": 1.213, "one-shot HSE06": 1.096}, {"member": "at its crystal's own lattice", "r²SCAN+rVV10": 1.291, "r²SCAN": 1.08, "PBEsol": 0.914, "LDA": 1.075, "one-shot HSE06": 0.946}, {"member": "at +2% biaxial strain", "r²SCAN+rVV10": 1.166, "r²SCAN": 0.96, "PBEsol": 0.811, "LDA": 0.967, "one-shot HSE06": 0.827}, {"member": "with its lattice free", "r²SCAN+rVV10": 1.276, "r²SCAN": 1.051, "PBEsol": 0.889, "LDA": 1.091, "one-shot HSE06": 0.92}], "agreement": {"margin": 0.02, "all methods": {"on_each_member's_sign": {"agree": 4, "disagree": 0}, "on_each_pair's_order": {"agree": 5, "disagree": 0, "too_close_to_tell": 1}}, "r²SCAN against r²SCAN+rVV10": {"on_each_member's_sign": {"agree": 4, "disagree": 0}, "on_each_pair's_order": {"agree": 5, "disagree": 0, "too_close_to_tell": 1}, "mean_difference": -0.215, "mean_absolute_difference_as_percent_of_the_mean_size": 16.6, "mean_absolute_difference_in_changes_between_members_as_percent_of_their_mean_size": 7.3}, "PBEsol against r²SCAN+rVV10": {"on_each_member's_sign": {"agree": 4, "disagree": 0}, "on_each_pair's_order": {"agree": 5, "disagree": 0, "too_close_to_tell": 1}, "mean_difference": -0.379, "mean_absolute_difference_as_percent_of_the_mean_size": 29.3, "mean_absolute_difference_in_changes_between_members_as_percent_of_their_mean_size": 16.5}, "LDA against r²SCAN+rVV10": {"on_each_member's_sign": {"agree": 4, "disagree": 0}, "on_each_pair's_order": {"agree": 5, "disagree": 0, "too_close_to_tell": 1}, "mean_difference": -0.209, "mean_absolute_difference_as_percent_of_the_mean_size": 16.1, "mean_absolute_difference_in_changes_between_members_as_percent_of_their_mean_size": 19.4}, "one-shot HSE06 against r²SCAN+rVV10": {"on_each_member's_sign": {"agree": 4, "disagree": 0}, "on_each_pair's_order": {"agree": 5, "disagree": 0, "too_close_to_tell": 1}, "mean_difference": -0.348, "mean_absolute_difference_as_percent_of_the_mean_size": 26.9, "mean_absolute_difference_in_changes_between_members_as_percent_of_their_mean_size": 6.7}}}, {"quantity": "the film's energy over the compound's usual crystal, in meV per cation", "methods_and_checks": ["Single points, in VASP unless another code is named, on r²SCAN+rVV10 structures that the learned potential PET-MAD searched, at 0 K with static nuclei. One-shot HSE06 is HSE06's energy and levels on r²SCAN+rVV10's orbitals, without self-consistency. r²SCAN+rVV10's bare surface energies, as means over Wulff shapes, against 17 measured on oxides, nearly all by calorimetry on powders: 28% off on average (our mark is 25%), and 7 are too large in size; the changes between them are 79% off (mark 50%), and 37 of 49 go the right way. This missed our marks. The measurements disagree too: monoclinic ZrO2 has 3.45 J/m² by its heat of solution (Radha et al., 2009), and 1.93 by that of adsorbing water (Drazin and Castro, 2015). r²SCAN+rVV10's shifts of the outer atoms, against 18 from diffraction on TiO2, Al2O3, MgO and ZnO: 64% off on average (our mark is 40%), and 12 are too large in size; 16 of 18 have the right sign. This missed our marks. A search with twice the effort, from another seed, found a lower form, by over 0.02 J/m², in 0 of 40 bare films that keep their phase. The largest gain was 0.00 J/m², or 0% of their mean surface energy. The records give the forms so found, but a film with no such start may have missed as much."], "members": [{"member": "at -2% biaxial strain", "r²SCAN+rVV10": 345.7, "r²SCAN": 303.8, "PBEsol": 261.1, "LDA": 277.0, "one-shot HSE06": 271.6}, {"member": "at its crystal's own lattice", "r²SCAN+rVV10": 301.1, "r²SCAN": 251.9, "PBEsol": 213.3, "LDA": 250.7, "one-shot HSE06": 220.7}, {"member": "at +2% biaxial strain", "r²SCAN+rVV10": 306.8, "r²SCAN": 250.6, "PBEsol": 213.0, "LDA": 272.3, "one-shot HSE06": 221.1}, {"member": "with its lattice free", "r²SCAN+rVV10": 297.6, "r²SCAN": 245.2, "PBEsol": 207.5, "LDA": 254.5, "one-shot HSE06": 214.7}], "agreement": {"margin": 3.0, "all methods": {"on_each_member's_sign": {"agree": 4, "disagree": 0}, "on_each_pair's_order": {"agree": 4, "disagree": 1, "too_close_to_tell": 1}}, "r²SCAN against r²SCAN+rVV10": {"on_each_member's_sign": {"agree": 4, "disagree": 0}, "on_each_pair's_order": {"agree": 5, "disagree": 0, "too_close_to_tell": 1}, "mean_difference": -49.9, "mean_absolute_difference_as_percent_of_the_mean_size": 16.0, "mean_absolute_difference_in_changes_between_members_as_percent_of_their_mean_size": 30.7}, "PBEsol against r²SCAN+rVV10": {"on_each_member's_sign": {"agree": 4, "disagree": 0}, "on_each_pair's_order": {"agree": 5, "disagree": 0, "too_close_to_tell": 1}, "mean_difference": -89.1, "mean_absolute_difference_as_percent_of_the_mean_size": 28.5, "mean_absolute_difference_in_changes_between_members_as_percent_of_their_mean_size": 19.9}, "LDA against r²SCAN+rVV10": {"on_each_member's_sign": {"agree": 4, "disagree": 0}, "on_each_pair's_order": {"agree": 5, "disagree": 1}, "mean_difference": -49.2, "mean_absolute_difference_as_percent_of_the_mean_size": 15.7, "mean_absolute_difference_in_changes_between_members_as_percent_of_their_mean_size": 73.3}, "one-shot HSE06 against r²SCAN+rVV10": {"on_each_member's_sign": {"agree": 4, "disagree": 0}, "on_each_pair's_order": {"agree": 5, "disagree": 0, "too_close_to_tell": 1}, "mean_difference": -80.8, "mean_absolute_difference_as_percent_of_the_mean_size": 25.8, "mean_absolute_difference_in_changes_between_members_as_percent_of_their_mean_size": 24.9}}}, {"quantity": "the film's gap, in eV", "methods_and_checks": ["Single points, in VASP unless another code is named, on r²SCAN+rVV10 structures that the learned potential PET-MAD searched, at 0 K with static nuclei. One-shot HSE06 is HSE06's energy and levels on r²SCAN+rVV10's orbitals, without self-consistency. The crystals' ionisation energies in HSE06, one-shot or self-consistent, against 9 from photoemission on oxides and GaN: 7% off on average (our mark is 10%), and 3 are too large in size; the changes between them are 71% off (mark 50%), and 24 of 27 go the right way. This missed our marks. A search with twice the effort, from another seed, found a lower form, by over 0.02 J/m², in 0 of 40 bare films that keep their phase. The largest gain was 0.00 J/m², or 0% of their mean surface energy. The records give the forms so found, but a film with no such start may have missed as much. One-shot gaps are wider than self-consistent ones by 10% in TiO2, 32% in CeO2, and within 5% of them in our other compounds that had both."], "members": [{"member": "at -2% biaxial strain", "r²SCAN+rVV10": 3.0, "one-shot HSE06": 4.18}, {"member": "at its crystal's own lattice", "r²SCAN+rVV10": 2.94, "one-shot HSE06": 4.09}, {"member": "at +2% biaxial strain", "r²SCAN+rVV10": 2.8, "one-shot HSE06": 3.94}, {"member": "with its lattice free", "r²SCAN+rVV10": 2.88, "one-shot HSE06": 4.03}], "agreement": {"margin": 0.05, "one-shot HSE06 against r²SCAN+rVV10": {"on_each_member's_sign": {"agree": 4, "disagree": 0}, "on_each_pair's_order": {"agree": 6, "disagree": 0}, "mean_difference": 1.16, "mean_absolute_difference_as_percent_of_the_mean_size": 39.8, "mean_absolute_difference_in_changes_between_members_as_percent_of_their_mean_size": 18.2}}}, {"quantity": "the crystal's ionisation energy through the film's faces, as their mean, in eV", "methods_and_checks": ["Single points, in VASP unless another code is named, on r²SCAN+rVV10 structures that the learned potential PET-MAD searched, at 0 K with static nuclei. One-shot HSE06 is HSE06's energy and levels on r²SCAN+rVV10's orbitals, without self-consistency. The crystals' ionisation energies in HSE06, one-shot or self-consistent, against 9 from photoemission on oxides and GaN: 7% off on average (our mark is 10%), and 3 are too large in size; the changes between them are 71% off (mark 50%), and 24 of 27 go the right way. This missed our marks. A search with twice the effort, from another seed, found a lower form, by over 0.02 J/m², in 0 of 40 bare films that keep their phase. The largest gain was 0.00 J/m², or 0% of their mean surface energy. The records give the forms so found, but a film with no such start may have missed as much. One-shot gaps are wider than self-consistent ones by 10% in TiO2, 32% in CeO2, and within 5% of them in our other compounds that had both."], "members": [{"member": "at -2% biaxial strain", "r²SCAN+rVV10": 8.38, "one-shot HSE06": 9.22}, {"member": "at its crystal's own lattice", "r²SCAN+rVV10": 8.32, "one-shot HSE06": 9.17}, {"member": "at +2% biaxial strain", "r²SCAN+rVV10": 8.13, "one-shot HSE06": 8.96}, {"member": "with its lattice free", "r²SCAN+rVV10": 8.3, "one-shot HSE06": 9.14}], "agreement": {"margin": 0.05, "one-shot HSE06 against r²SCAN+rVV10": {"on_each_member's_sign": {"agree": 4, "disagree": 0}, "on_each_pair's_order": {"agree": 4, "disagree": 0, "too_close_to_tell": 2}, "mean_difference": 0.84, "mean_absolute_difference_as_percent_of_the_mean_size": 10.1, "mean_absolute_difference_in_changes_between_members_as_percent_of_their_mean_size": 7.8}}}, {"quantity": "the mean surface stress, in N/m", "methods_and_checks": ["Single points, in VASP unless another code is named, on r²SCAN+rVV10 structures that the learned potential PET-MAD searched, at 0 K with static nuclei. One-shot HSE06 is HSE06's energy and levels on r²SCAN+rVV10's orbitals, without self-consistency. It hasn't been checked against measurements. A search with twice the effort, from another seed, found a lower form, by over 0.02 J/m², in 0 of 40 bare films that keep their phase. The largest gain was 0.00 J/m², or 0% of their mean surface energy. The records give the forms so found, but a film with no such start may have missed as much."], "members": [{"member": "at -2% biaxial strain", "r²SCAN+rVV10": -2.92}, {"member": "at its crystal's own lattice", "r²SCAN+rVV10": -2.34}, {"member": "at +2% biaxial strain", "r²SCAN+rVV10": -1.75}]}]}